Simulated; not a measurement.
{"formula": "Ca2GeSiN4", "space_group": "I-4", "property": "point defect", "of": {"defect": "La on Ca's site", "site": ["Ca", "2a", 0, 0, 0]}, "method": {"name": "r²SCAN supercell at one k-point, searched from several starting structures in PBEsol, corrected for its size, and set against HSE06's band edges", "program": "VASP 6.6.1, with our DFT code for the band edges and the permittivity, and pydefect 0.10.1 for the correction"}, "notes": ["Where La has a partly filled d or f shell, its levels are less sure, since r²SCAN misplaces such a shell.", "The remaining notes are on the crystal's structure and ground state.", "The gap in r²SCAN is typically 20 to 30% too narrow, by our tests."], "caution": "Some of these results are doubtful; see the notes after them.", "values": {"host_band_gap_eV": 5.01, "stable_charges": [1, -1, -3], "further_charges_may_be_stable": true, "transition_levels": [{"charges": "+1/-1", "above_valence_band_eV": 3.88, "below_conduction_band_eV": 1.12}, {"charges": "-1/-3", "above_valence_band_eV": 4.26, "below_conduction_band_eV": 0.75}], "formation_energy_with_fermi_level_at_valence_band_top_eV": {"+1": -1.75, "-1": 6.02, "-2": 10.59, "-3": 14.53}, "formation_energy_with_fermi_level_in_mid_gap_eV": 0.76, "growth_for_these_energies": {"chemical_potentials_from_elements_at_0_K_eV": {"La": -2.41, "Ca": -1.62}, "in_equilibrium_with": ["the phases into which the crystal would decompose, in its place", "solid CaSiN₂ from our own calculations", "solid CaGeN₂ from our own calculations", "solid CaGe₂ from the Materials Project", "solid Ca₂GeN₂ from the Materials Project", "solid La₅Si₃N₉ from the Materials Project"]}, "capture_of_a_carrier": {"charge_before": -3, "captures": "hole", "zero_phonon_line_eV": 3.95, "relaxation_energy_eV": 0.96, "mean_phonon_energy_meV": 49, "huang_rhys_factor": 19.4, "classical_barrier_to_nonradiative_capture_eV": 2.33, "emission_peak_if_radiative_eV": 2.99, "emission_width_at_300_K_eV": 0.59}}, "structure": {"cell": {"a": 5.327, "c": 7.068}, "sites": [["Ca", "2a", 0, 0, 0], ["Ca", "2c", 0, 0.5, 0.25], ["Ge", "2b", 0, 0, 0.5], ["Si", "2d", 0, 0.5, 0.75], ["N", "8g", 0.1591, 0.2599, 0.6295]], "relaxed_in": "r²SCAN", "starting_structure": "a calculated one from the Open Quantum Materials Database"}, "ground_state": {"method": "r²SCAN", "program": "our DFT code", "energy_above_hull_meV_per_atom": 16, "magnetic_order": "none"}, "notes_on_the_results": {"notes": ["Charges from +1 to −3 were calculated, in a supercell of 64 atoms whose images lie 10.3 Å apart. There, at one mean-value k-point, away from Γ, VASP relaxed 20 defect structures with PBEsol, and then, with r²SCAN, the best at each charge that the defect held. A relaxation stops, often at its first step in the second functional, once it is predicted to gain under 4 meV more in the first or 8 meV in the second, and that gain is counted. One that runs out of steps may have up to 50 meV left. The size correction (after Kumagai and Oba) uses a static permittivity of 11 to 21 by axis. Of two sites it is on the one that is lowest at a charge of +1, by 0.02 eV in PBEsol. Its other charges were started only there, and on another site its levels may differ.", "Aligned by the mean electrostatic potential, HSE06's valence-band top lies 0.56 eV below r²SCAN's, and its conduction-band bottom 0.11 eV above r²SCAN's, whose gap is 4.34 eV with the supercell's settings. Unless it is said below, a deep level stays put while those edges move, so its depth changes by that edge's shift.", "The level (+1/−1) takes more than one electron at once, but there the charge 0 lies 0.07 eV higher with its electron self-trapped (and its self-interaction taken out), so near that a negative U isn't shown. The level (−1/−3) takes more than one electron at once (negative U), and there the charge −2 lies 0.31 eV higher.", "At a charge of +1, it has 4 N at 2.46 Å, where Ca had 4 N at 2.40 Å. At a charge of −1, it has 4 N at 2.21 to 2.48 Å, where Ca had 4 N at 2.40 Å. At a charge of −3, it has 4 N at 2.21 to 2.49 Å, where Ca had 4 N at 2.40 Å, and lies 0.3 Å off the site, and 3 N atoms have moved 0.6 to 0.7 Å off their sites.", "By these energies the crystal can't form from N₂ at 1000 K and 1 bar (−1.03 eV for N), so, of the growths that its competing phases allow, the one that needs the least of that gas is taken, whether or not it is the best. These energies put the crystal 15 meV per atom above its competing phases of other formulas, which is within the functional's error, so it is taken as level with them, which narrows the chemical potentials' range or fixes them.", "At a charge of −3 the defect can capture a hole from the valence-band top, which frees 3.95 eV. The atoms then move, by 2.6 amu^½ Å in mass-weighted distance, and give 0.96 eV to phonons, so the emission peaks at 2.99 eV. Of that relaxation, 0.26 eV is the correction for the cell's size, mostly for the ions' polarisation beyond it. The motion and its forces are only those within the cell. By the forces that set off that motion, the phonons' mean energy is 49 meV, and so the Huang–Rhys factor is 19. That makes the band 0.51 eV wide at half its height in the cold, and 0.59 eV at 300 K. The two states' parabolas cross 2.3 eV up, which is the classical barrier to capture without light. Any error in HSE06's gap passes into these energies. This capture is at the level (−2/−3), 3.95 eV above the valence-band top and 1.06 eV below the conduction-band bottom. That isn't among the levels above, since the state at a charge of −2 misses being stable by 0.31 eV where it comes nearest. In that state, with one unpaired electron and 81% of the atoms' spin on one Ge, two N and one La, it has 4 N at 2.21 to 2.47 Å, where Ca had 4 N at 2.40 Å, and lies 0.3 Å off the site. Stiff modes rule the phonons' mean energy, so the Huang–Rhys factor is a lower bound. The hole is taken from its band's edge, though by this method it first traps itself in this crystal, by perhaps 0.23 eV, which would lower the zero-phonon line by as much. In our tests in GaN, this method's emission peaks were 0.15 to 0.9 eV too low.", "With the Fermi level at the valence-band top, the formation energy is 2.21 eV at a charge of 0. By these runs that charge is never stable.", "With the Fermi level less than 1.75 eV above the valence-band top, or less than 0.16 eV below the conduction-band bottom, its energy is below zero, so it would form until it had pushed the Fermi level back.", "By this method, the last electron at a charge of −3 is bound hardly more deeply, if at all, than one that traps itself in the perfect crystal, which gains 0.82 eV with its self-interaction avoided. So it may belong or pass to the host, and that charge may not be stable. This La has its usual valence at a charge of +1, so at −1 and −3 the last electrons may be trapped on the host's atoms beside it. Only the nearest neighbours are listed, so longer bonds may be left out. HSE06 often makes so wide a gap too narrow, by a few tenths of an eV or, in the widest, by over 2 eV, so levels may lie further from one edge or both than is given, and one just inside the true gap may be missed. The edges' error also passes into the formation energies of charged states, and of those with a shallow or localised carrier.", "The remaining notes are on the crystal's structure and ground state.", "The crystal lies 16 meV per atom above another structure of this formula, one from our own calculations in space group Pc."], "on_the_method": {"known_error": "Twenty donors' levels were 0.15 eV from measured ones on average, but the seven deeper than 0.1 eV were 0.4 off and the worst 1.4; formation energies were 0.5 eV off for Schottky and Frenkel pairs, nearly all in halides, and a like calculation of neutral oxygen vacancies was 0.8 eV off."}}, "run_times": {"this_property": ["Our DFT code, r²SCAN single point (8 atoms, 108 k-points): 5 s on 4 vCPUs (AMD EPYC).", "Our DFT code, HSE06 single point with band energies (8 atoms, 4×4×4 k-mesh, bands at 2 k-points): 15 s on 16 vCPUs (AMD EPYC).", "Our DFT code, r²SCAN single point with band energies (8 atoms, 6×6×6 k-mesh, bands at 4 k-points): 7 s on 4 vCPUs (AMD EPYC).", "Our DFT code, r²SCAN DFPT Γ-point phonons, permittivity and Born charges with their ground state (8 atoms, 108 k-points, further k-points of its own for the field's response): 13 s on 16 vCPUs (AMD EPYC).", "pydefect, finite-size charge corrections, 27 runs: 2 to 4 s each on 4 vCPUs, summing to 63 s.", "Its runs, timed or not, include those on the perfect crystal, and any on an element, but not those behind its hull of competing phases."]}}